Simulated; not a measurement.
{"formula": "Ag5GaBr8", "space_group": "I-4m2", "property": "relaxed structure and formation energy", "method": {"name": "r²SCAN+rVV10", "program": "dft"}, "notes": ["A learned potential took the relaxation's first steps, and DFT finished it. No distortion of lower symmetry was looked for, except any that an order of spins or orbitals brings, so the crystal may be unstable against one.", "The hull is built from a list of measured and predicted phases of these elements, in the same method. Most of those were relaxed by a learned potential and then loosely by DFT, which in a few left the potential's cell as it was.", "In our tests the cohesive energies of 22 transition metals missed by 0.4 eV per atom on average, and a compound carries its elements' errors in proportion.", "A label such as Ag1 counts that element's sites, in the structure's order.", "The formation energy is relative to fcc Ag, α-Ga and solid Br₂.", "Our list of phases has no other structure of this formula, so none was compared.", "r²SCAN+rVV10 puts Cu's and Ag's filled d levels too high, so such a compound's gap is typically 1 to 2 eV too narrow, and can close."], "structure": {"cell": {"a": 8.299, "c": 12.743}, "sites": [["Ag", "2a", 0, 0, 0], ["Ag", "8h", 0.3192, 0.8192, 0.25], ["Ga", "2c", 0, 0.5, 0.25], ["Br", "8i", 0.2585, 0, 0.6532], ["Br", "8i", 0.2864, 0, 0.0868]], "relaxed_in": "r²SCAN+rVV10", "before_relaxation": {"source": "a calculated one from the Alexandria database", "space_group": "I-4m2", "cell": {"a": 8.515, "c": 13.617}, "sites": [["Ag", "2a", 0, 0, 0], ["Ag", "8h", 0.3154, 0.8154, 0.25], ["Ga", "2c", 0, 0.5, 0.25], ["Br", "8i", 0.2651, 0, 0.6562], ["Br", "8i", 0.2733, 0, 0.0999]]}}, "values": {"formation_energy_eV_per_atom": -0.499, "energy_above_hull_meV_per_atom": 78, "cohesive_energy_eV_per_atom": 2.69, "band_gap_eV": 1.94, "gap_is_direct": false, "least_direct_gap_eV": 2.06, "density_g_per_cm3": 4.72, "volume_Å3_per_atom": 31.35, "magnetic_order": "none", "dimensions_of_bonding": 3, "is_polar": false, "nearest_neighbours_Å": {"Ga–Br": 2.35, "Ag–Br": 2.58}, "neighbours": {"Ag1": "4 Br at 2.62 Å [AgBr₄, with angles of 100 and 130°]", "Ag2": "4 Br (2 at 2.58 and 2 at 2.99 Å, the nearest two 141° apart) and 2 Ag at 3.00 Å [AgBr₄, with angles of 78, 99, 111 and 141°]", "Ga": "4 Br at 2.35 Å [GaBr₄ tetrahedron, angles 106 to 117°]", "Br1": "1 Ga at 2.35 Å and 2 Ag at 2.99 Å", "Br2": "3 Ag (2 at 2.58 and 1 at 2.62 Å)"}, "shortest_distances_of_other_pairs_Å": {"Ag–Ga": 3.75}, "lowest_mixture_of_other_formulas": [{"formula": "AgBr", "space_group": "Fm-3m", "share_of_atoms": 0.571, "formation_energy_eV_per_atom": -0.436, "structure_is_from": "the Materials Project"}, {"formula": "AgGaBr4", "space_group": "P-42c", "share_of_atoms": 0.429, "formation_energy_eV_per_atom": -0.764, "structure_is_by_analogy": true}], "energy_above_that_mixture_meV_per_atom": 78}, "notes_on_the_results": {"notes": ["Through its 4 Br, Ag1 shares corners with 8 Ag (Ag–Br–Ag 116°). Through its 4 Br, Ag2 shares an edge with 1 Ga, and corners with 6 Ag (Ag–Br–Ag 71 to 125°). Through its 4 Br, Ga shares edges with 4 Ag.", "No moments survive from a start with parallel spins.", "The band gap is indirect, from a point near k = (0.33, 0.33, 0) to Γ. The least direct gap lies at Γ. Here k is in the reciprocal axes of the conventional cell."], "on_the_method": {"known_error": "On compounds with a large volume per atom in our tests, it missed measured formation enthalpies by 0.06 eV per atom and volumes by 1.7% on average. Its competing phases and elements may have used any of our builds. Put on one zero, their energies agreed within 0.13 meV per atom in nine of ten, but about one magnetic run in fifty ended in another state."}}, "run_times": {"relaxation_and_ground_state": ["The learned potential PET-MAD, first guess at the structure, which DFT may not use (14 atoms): 18 s on 4 vCPUs (Intel Xeon).", "r²SCAN+rVV10 single point, 2 runs (14 atoms): 15 s (3×3×3 k-mesh, spin-polarised) and 22 s (5×5×5 k-mesh) on 4 vCPUs (Intel Xeon).", "r²SCAN+rVV10 relaxation (14 atoms, 3×3×3 k-mesh, 6 steps): 25 s on 4 vCPUs (Intel Xeon).", "r²SCAN+rVV10 single point with band energies (14 atoms, 3×3×3 k-mesh, bands at 37 k-points): 17 s on 16 vCPUs (Intel Xeon).", "r²SCAN+rVV10 single point with band energies (14 atoms, 3×3×3 k-mesh, bands at 13 k-points): 21 s on 4 vCPUs (Intel Xeon).", "Together these used 11 vCPU-minutes."]}}